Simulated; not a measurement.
{"formula": "Tb2SiCl2", "space_group": "P-3m1", "property": "point defect", "of": {"defect": "interstitial Si"}, "method": {"name": "HSE06 supercell at one k-point, with the atoms held where r²SCAN+rVV10 left them after a search in PBEsol, and corrected for its size", "program": "VASP 6.6.1, with our DFT code for the band gap and the permittivities, and pydefect 0.10.1 for the correction", "known_error": "This sort of defect wasn't checked systematically, but donors' levels deeper than 0.1 eV were 0.3 eV from measured ones on average, and anion vacancies' 0.5 eV; those tests had no host whose gap r²SCAN closes."}, "notes": ["A shallow level's depth isn't the hybrid's own, since the model takes its mass and permittivity from the study in r²SCAN.", "The remaining notes are on the crystal's structure and ground state.", "Tb is calculated as trivalent, with its 4f electrons held in the core, so their moment and levels are left out. Its PAW file is pslibrary's, regenerated with an added f projector that was set by agreement with VASP."], "caution": "Some of these results are doubtful; see the notes after them.", "values": {"host_band_gap_eV": 0.19, "stable_charges": [2, 1, 0], "further_charges_may_be_stable": true, "transition_levels": [{"charges": "+2/+1", "above_valence_band_eV": 0.15, "below_conduction_band_eV": 0.03, "kind": "shallow donor"}, {"charges": "+1/0", "above_valence_band_eV": 0.19, "below_conduction_band_eV": 0.0, "kind": "shallow donor"}]}, "structure": {"cell": {"a": 4.056, "c": 9.167}, "sites": [["Tb", "2d", "1/3", "2/3", 0.1772], ["Si", "1a", 0, 0, 0], ["Cl", "2d", "1/3", "2/3", 0.6533]], "relaxed_in": "r²SCAN+rVV10", "starting_structure": "a calculated one from the Open Quantum Materials Database"}, "ground_state": {"method": "r²SCAN+rVV10", "program": "our DFT code", "energy_above_hull_meV_per_atom": 0, "magnetic_order_without_4f_moments": "none"}, "notes_on_the_results": {"notes": ["Charges from +4 to 0 were calculated, in a supercell of 50 atoms whose images lie 10.7 Å apart. There, at one mean-value k-point, away from Γ, VASP relaxed 28 defect structures with PBEsol, and then, with r²SCAN+rVV10, the best at each charge that the defect held. A relaxation stops, often at its first step in the second functional, once it is predicted to gain under 4 meV more in the first or 8 meV in the second, and that gain is counted. One that runs out of steps may have up to 50 meV left. The size correction (after Kumagai and Oba) uses a static permittivity of 6 to 36 by axis, from our DFT code's perturbation theory with r²SCAN. That functional gives this crystal next to no gap, so the permittivity is a rough one, from a coarse k-mesh that avoids the points of high symmetry.", "VASP then ran HSE06 on three of the defect's structures and on the perfect cell, with the atoms held. Those are the states that were stable in r²SCAN or might become so, and the hybrid hasn't tested any other charge. The valence-band top is the perfect cell's highest level, moved by r²SCAN's step from its k-point to the true top, and the gap of 0.2 eV is HSE06's by our DFT code. The 4f electrons of Tb are held in the core, so any band edge, level or trapping that they would bring is left out.", "As the Fermi level rises through the gap, the defect's charge goes from +2 to +1, then 0. (+2/+1) is shallow: no deeper state of its electron was found, and a hydrogen-like model with a calculated band mass of 0.25 free-electron masses binds it by roughly 0.034 eV. (+1/0) is shallow: no deeper state of its electron was found, and a hydrogen-like model with a calculated band mass of 0.25 free-electron masses binds it by under 0.01 eV. No negative state was found to be stable in the gap.", "Counting from the valence-band top, the study from r²SCAN+rVV10's energies, in the same gap, has (+2/+1) shallow, about 0.034 eV from the conduction-band bottom by a hydrogen-like model; (+1/0) shallow, under 0.01 eV from the conduction-band bottom by a hydrogen-like model.", "At a charge of +2, it has 3 Si at 2.31 to 2.34 Å and 1 Tb at 2.70 Å, and one Tb atom has moved 1.3 Å away from it.", "In HSE06 some of the charge is in a band at a charge of +1, so that state is left out.", "At a charge of +4 at least one starting structure didn't settle, or rearranged the whole cell, and is left out. No run was made at a negative charge, since the search stops where PBEsol shows no level of the defect's own for more electrons, so such a state isn't ruled out.", "These further numbers aren't settled. A state at a charge of +1 isn't counted, since some of the charge is in a band. If it is counted, then by HSE06's own states, at +3, +2 and +1, (+2/+1) lies 0.23 eV inside the conduction band. The energy of so spread an electron depends on the cell. At its one k-point, the perfect crystal's lowest empty level lies 0.59 eV above the conduction-band bottom, and the electron gains up to 0.10 eV by exchange with itself.", "Only its likeliest places were calculated, so a lower one may have been missed. With so narrow a gap in r²SCAN the bands are far from parabolic, so the band mass is rough, and so is a shallow level's depth. Only the nearest neighbours are listed, so longer bonds may be left out.", "In r²SCAN+rVV10 the crystal's bands meet or nearly do, so its step to the valence-band top is rough.", "The remaining notes are on the crystal's structure and ground state.", "The ground state's bands, in r²SCAN+rVV10, touch or overlap only slightly, and that functional can close a real gap."]}, "run_times": {"this_property": ["Our DFT code, r²SCAN single point, 2 runs (5 atoms): 5 s (72 k-points) and 11 s (882 k-points) on 4 vCPUs (Intel Xeon).", "Our DFT code, r²SCAN single point with band energies, 3 runs (5 atoms): from 5 s (196 k-points, bands at 4 k-points) to 18 s (450 k-points, bands at 207 k-points) on 4 vCPUs (Intel Xeon), summing to 30 s.", "Our DFT code, r²SCAN single point with band energies (5 atoms, 450 k-points, bands at 640 k-points): 15 s on 16 vCPUs (Intel Xeon).", "Our DFT code, HSE06 single point (5 atoms, 144 k-points): 20 s on 16 vCPUs (Intel Xeon).", "Our DFT code, HSE06 single point with band energies (5 atoms, 144 k-points, bands at 6 k-points): 51 s on 16 vCPUs (Intel Xeon).", "Our DFT code, r²SCAN DFPT permittivity and Born charges with their ground state (5 atoms, 81 k-points): 1.9 min on 4 vCPUs (Intel Xeon).", "Our DFT code, r²SCAN DFPT Γ-point phonons with their ground state (5 atoms, 81 k-points): 2.8 min on 4 vCPUs (Intel Xeon).", "pydefect, finite-size charge corrections, 27 runs: 2 to 4 s each on 4 vCPUs, summing to 67 s.", "Its runs, timed or not, include those on the perfect crystal, and the semilocal search for the defect's structures."]}}